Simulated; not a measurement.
{"formula": "Li2TcF6", "space_group": "P-31m", "property": "orbital make-up of the electronic states", "method": {"name": "r²SCAN, with Löwdin's projections of the states", "program": "our DFT code", "known_error": "In our tests on 61 crystals, our DFT code and VASP agreed within 0.05 eV on a centre and 1 point on a share nine times in ten, but another choice of orbitals often changes a share by 10 to 60% of itself, and typically moves a centre by 0.1 eV, or by 0.3 for an early metal's d and 0.7 for a metal's p."}, "notes": ["Our DFT code projects the states on free atoms' orbitals, made orthogonal by Löwdin's method, and our own script averages over energy, so counts and shares are approximate.", "A shell's centre is the mean energy of the middle 80% of its filled states, over all its element's atoms, and its marks are the means around their 10% and 90% points. Its count includes its share of the bonds, so a formally empty shell has one too.", "What a shell has below the lowest energy that is counted, as in the 2s bands of N, O and F, is left out, so its count can be short.", "Energies are from the valence-band top, and states are counted down to −12 eV. A shell may have gaps between its marks, so its centre is a mean and needn't be a level. Weight in a distant band can pull a mark far out, and the centre too.", "The shares of the highest filled and the lowest empty state are means over any states that are degenerate with them. Those within 0.3 eV can differ, since a flatter band nearby can outweigh that state.", "The rest of the states lies in shells that aren't named, such as most elements' outer s, or in no orbital, as between the atoms. Most metals' empty p shells aren't projected on, so their neighbours' counts and shares take in part of that weight.", "The remaining notes are on the crystal's structure and ground state.", "r²SCAN can choose the wrong magnetic order, or give one to a crystal that really has none."], "caution": "The crystal's structure or ground state is in some doubt; see the notes after the results.", "values": {"filled_shells": {"Tc 4d": {"electrons_per_atom": 4.5, "centre_eV": -3.17, "lower_mark_eV": -6.3, "upper_mark_eV": 0.0}, "F 2p": {"electrons_per_atom": 5.6, "centre_eV": -4.04, "lower_mark_eV": -5.9, "upper_mark_eV": -2.7}}, "shares_within_0.3_eV_of_the_valence_band_top_percent": {"Tc 4d": 64, "F 2p": 34, "the rest": 2}, "shares_within_0.3_eV_of_the_conduction_band_bottom_percent": {"Tc 4d": 82, "F 2p": 16, "the rest": 1}, "shares_of_the_highest_filled_state_percent": {"Tc 4d": 61, "F 2p": 38, "the rest": 1}, "shares_of_the_lowest_empty_state_percent": {"Tc 4d": 83, "F 2p": 16, "the rest": 1}}, "structure": {"cell": {"a": 4.907, "c": 4.493}, "sites": [["Li", "2c", "1/3", "2/3", 0], ["Tc", "1b", 0, 0, 0.5], ["F", "6k", 0.3233, 0, 0.2485]], "relaxed_in": "r²SCAN", "starting_structure": "a calculated one, made by putting other elements into a structure from the Materials Project or the Crystallography Open Database and relaxing it with the learned potential PET-OMat"}, "ground_state": {"method": "r²SCAN", "program": "our DFT code", "energy_above_hull_meV_per_atom": 0, "magnetic_order": "antiferromagnetic"}, "notes_on_the_results": {"notes": ["The remaining notes are on the crystal's structure and ground state.", "Without a U, the gap in r²SCAN of a compound with moments on an open d shell can be several times too narrow."]}, "run_times": {"this_property": ["Our DFT code, r²SCAN single point with density of states (18 atoms, 96 k-points, 1,053-point k-mesh for the density of states, spin-polarised): 15 s on 16 vCPUs (AMD EPYC)."]}}